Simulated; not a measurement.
{"formula": "Ca4PdAg3", "space_group": "Pmm2", "property": "Bader charges", "method": {"name": "r²SCAN, with Bader's analysis of the density", "program": "our DFT code", "known_error": "In our tests on over 100 crystals, our DFT code's and VASP's mean charges of an element differed by 0.01 e in the median, and by about 0.3 e at most, in perchlorates, where our DFT code's match a calculation with all the electrons."}, "notes": ["A Bader charge is not an oxidation state: in a salt it's usually smaller, and in an alloy it also counts how the atoms share the space.", "Our own script averages the atoms' charges, and gives any maximum of the density on a bond between two like atoms of a non-metal or metalloid to those atoms.", "Electrons between the atoms, as in an electride, count as an atom's unless the density has a maximum there."], "values": {"mean_charges_e": {"Ca": 1.35, "Pd": -1.56, "Ag": -1.28}, "mean_basin_volumes_Å3": {"Ca": 15.8, "Pd": 35.8, "Ag": 36.0}}, "structure": {"cell": {"a": 4.087, "b": 4.563, "c": 11.103}, "sites": [["Ca", "1a", 0, 0, 0], ["Ca", "1b", 0, 0.5, 0.2962], ["Ca", "1c", 0.5, 0, 0.5219], ["Ca", "1d", 0.5, 0.5, 0.7904], ["Pd", "1a", 0, 0, 0.7275], ["Ag", "1b", 0, 0.5, 0.5805], ["Ag", "1c", 0.5, 0, 0.2251], ["Ag", "1d", 0.5, 0.5, 0.078]], "relaxed_in": "r²SCAN", "starting_structure": "a calculated one from the Alexandria database"}, "ground_state": {"method": "r²SCAN", "program": "our DFT code", "energy_above_hull_meV_per_atom": 3, "magnetic_order": "none"}, "run_times": {"this_property": ["Our DFT code, r²SCAN single point with Bader charges (8 atoms, 432 k-points): 46 s on 4 vCPUs (AMD EPYC)."]}}